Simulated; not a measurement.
{"formula": "InAlTeO6", "space_group": "P-31c", "property": "electric field gradients and quadrupole couplings", "method": {"name": "r²SCAN", "program": "dft", "known_error": "In our tests on 74 crystals, 83 quadrupole couplings of various elements lay typically 10% from the measured ones, and within 25% four times in five, though small ones can be far off."}, "notes": ["The gradients are for atoms at rest. Vzz is the tensor's principal value of largest size. A coupling is the size of eQVzz/h, for the isotope's tabulated quadrupole moment Q (Stone, IAEA, INDC(NDS)-0833, 2021).", "Spin–orbit coupling is left out, which can move the gradients at and beside In and Te. In our tests it moved some heavy elements' by next to nothing, and Bi's in Bi₂Se₃ by over half.", "The remaining notes are on the crystal's structure and ground state.", "The gap in r²SCAN is typically 20 to 30% too narrow, by our tests."], "caution": "Some of these results are doubtful; see the notes after them.", "structure": {"cell": {"a": 4.998, "c": 9.197}, "sites": [["In", "2b", 0, 0, 0], ["Al", "2c", "1/3", "2/3", 0.25], ["Te", "2d", "2/3", "1/3", 0.25], ["O", "12i", 0.0031, 0.3611, 0.1371]], "relaxed_in": "r²SCAN", "starting_structure": "a calculated one from the Alexandria database"}, "values": {"sites": {"In": {"Vzz_1e21_V_per_m2": -1.65, "asymmetry": 0.0, "isotope": "115In", "quadrupole_coupling_size_MHz": 30.9, "highest_NQR_line_MHz": 5.15}, "Al": {"Vzz_1e21_V_per_m2": 0.55, "asymmetry": 0.0, "Vzz_axis": "along c", "isotope": "27Al", "quadrupole_coupling_size_MHz": 1.96, "highest_NQR_line_MHz": 0.587}, "Te": {"Vzz_1e21_V_per_m2": 3.09, "asymmetry": 0.0}, "O": {"Vzz_1e21_V_per_m2": 10.6, "asymmetry": 0.93, "isotope": "17O", "quadrupole_coupling_size_MHz": 6.55, "highest_NQR_line_MHz": 1.75}}}, "ground_state": {"method": "r²SCAN", "program": "dft", "energy_above_hull_meV_per_atom": 12, "magnetic_order": "none"}, "notes_on_the_results": {"notes": ["By Löwdin's projections, Al's p orbital along the axis of Vzz holds 0.42 electrons, and the two across it 0.43 each on average. These counts move charge from anions to cations, so they compare only between sites with like neighbours, and to about 0.03 electron. In our tests an imbalance of under 0.2 electron followed the gradient poorly.", "Where the asymmetry is near 1, Vzz's sign and axis say little."]}, "run_times": {"this_property": ["r²SCAN single point with electric field gradients (18 atoms, 256 k-points): 12 s on 4 vCPUs (AMD EPYC).", "r²SCAN single point (18 atoms, 256 k-points): 15 s on 4 vCPUs (AMD EPYC).", "Together these used 1.8 vCPU-minutes."]}}